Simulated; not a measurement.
{"formula": "WS2", "space_group": "P6_3/mmc", "property": "a dopant's or impurity's charge states, levels and formation energy", "of": {"defect": "Er on W's site"}, "series": ["Guests on W's site in WS2 (P6_3/mmc)", "Er on W's site in different crystals"], "results": {"r²SCAN+rVV10": {"method": {"name": "r²SCAN+rVV10 supercell at one k-point, searched from several starting structures in PBEsol, corrected for its size, and set against HSE06's band edges, with the energies of the states that are stable or nearly so from a larger supercell of 114 atoms at four k-points, with the 4f electrons of Er held in the core, as many as Er³⁺ has", "program": "VASP 6.6.1 for the supercells and the alignment of the band edges, and our DFT code for the host's permittivities, gap in HSE06 and competing phases, with our own scripts for the search, the relaxations and the size correction", "known_error": "As it's run here, 23 levels of single acceptors were 0.20 eV from measured ones on average, or 48% of their mean depth, and mostly too deep. It gave no value for 1 more, which may be the harder ones. The tests of the method as it's run here weren't blind: the calculation, and our rules for which values count, were refined after results on those cases had been seen, though nothing was fitted to them. With earlier builds and no larger supercell, a blind test missed our pass mark on 15 acceptors, whose depths were 0.20 eV from measured ones on average (75% of the mean depth), and mostly too large. Any level at which the 4f shell of Er gains or loses an electron is missing, and so is any charge that needs one. Formation energies were checked only for 8 interstitial 3d metals in Si, and were 0.43 eV (16%) from measured ones on average, and mostly too low.", "formation_energies": "They are VASP's, all raised by 0.13 eV, which is our DFT code's difference from it on single points at a charge of −1, each with its own elements. That is because VASP's PAW files here are lighter."}, "values": {"host_band_gap_in_HSE06_eV": 1.58, "stable_charges": [0, -1, -2, -3], "transition_levels": [{"charges": "0/-1", "rests_on": "a hydrogen-like model with r²SCAN's band mass", "above_valence_band_eV": 0.09, "below_conduction_band_eV": 1.49, "kind": "shallow acceptor"}, {"charges": "-1/-2", "above_valence_band_eV": 0.83, "below_conduction_band_eV": 0.75}, {"charges": "-2/-3", "above_valence_band_eV": 1.31, "below_conduction_band_eV": 0.27}], "formation_energy_with_fermi_level_at_valence_band_top_eV": {"0": 3.69, "-1": 3.79, "-2": 4.62, "-3": 5.93}, "formation_energy_with_fermi_level_in_mid_gap_eV": 3.0, "growth_for_these_energies": {"favours_the_defect": "most", "chemical_potentials_from_elements_at_0_K_eV": {"Er": -5.88, "W": -2.68}, "in_equilibrium_with": ["solid ErS₂ from the Materials Project"]}, "unpaired_electrons_outside_4f_shells": {"-1": null, "-2": 1, "-3": 0}}, "bader_charges": {"method": "Bader's partition of r²SCAN+rVV10's density in our DFT code, on VASP's structures and spins, in units of e. They are usually much smaller than formal charges.", "by_the_cell's_charge": {"−1": {"guest": 1.64, "atom_that_it_replaces": 1.46, "nearest_neighbours": [{"element": "S", "count": 6, "mean_charge": -0.83, "in_the_perfect_crystal": -0.73}]}, "−2": {"guest": 1.62, "atom_that_it_replaces": 1.46, "nearest_neighbours": [{"element": "S", "count": 6, "mean_charge": -0.86, "in_the_perfect_crystal": -0.73}]}, "−3": {"guest": 1.59, "atom_that_it_replaces": 1.46, "nearest_neighbours": [{"element": "S", "count": 6, "mean_charge": -0.89, "in_the_perfect_crystal": -0.73}]}}}, "second_code": {"method": "Our DFT code repeated the stable states in r²SCAN+rVV10 as single points on VASP's structures and spins, with its own PAW files and its own energies of the elements. It then searched each for a lower electronic state, with the spin free and the atoms held. The structures, the band edges, any change in a larger supercell and any hydrogen-like estimate are taken from the first calculation, so those aren't checked.", "levels_above_valence_band": {"(−1/−2)": {"VASP_eV": 0.83, "dft_eV": 0.82, "difference_as_percent_of_the_gap": -0.9}, "(−2/−3)": {"VASP_eV": 1.31, "dft_eV": 1.29, "difference_as_percent_of_the_gap": -1.6}}, "formation_energy_from_the_elements_in_mid_gap": {"VASP_eV": -0.34, "dft_eV": -0.2, "difference_as_percent": 38.8}, "search_by_charge": {"−1": "It found no state more than 0.05 eV lower.", "−2": "It found no state more than 0.05 eV lower.", "−3": "It found no state more than 0.05 eV lower."}}, "g0w0": {"method": "Our DFT code ran G₀W₀ from r²SCAN, without spin–orbit coupling, on the host's own cell, with a k-mesh of 5×5×2, and on the defect's closed shells, with the supercell's 54 sites and one k-point. A closed shell's quasiparticle gives the level with the atoms held, and our own code corrects that for the cell's size, taking its charge as a point. It also adds the change that treating the layers as dielectric slabs makes to r²SCAN+rVV10's level in that cell. VASP's energy of the relaxation that follows is added where an electron leaves, and subtracted where one arrives. A level that takes several electrons at once is the mean of its steps. These levels weren't converged in the cell's size or checked against measurements, and a d or f level can depend strongly on the functional from which G₀W₀ starts.", "host's_gap_eV": 1.58, "levels": {"(−1/−2)": {"r²SCAN+rVV10's_level_as_percent_of_HSE06's_gap": 53, "G₀W₀'s_level_above_its_valence_band_eV": 0.82, "as_percent_of_its_gap": 52, "steps": [{"from_charge": -1, "to_charge": -2, "G₀W₀'s_level_with_the_atoms_held_eV": 0.77, "r²SCAN+rVV10's_relaxation_energy_eV": 0.03, "change_in_a_larger_supercell_eV": 0.08}]}, "(−2/−3)": {"r²SCAN+rVV10's_level_as_percent_of_HSE06's_gap": 83, "doubt": "Our DFT code warned of this quasiparticle, or it mixes several of r²SCAN's orbitals.", "G₀W₀'s_level_above_its_valence_band_eV": 1.41, "as_percent_of_its_gap": 89, "steps": [{"from_charge": -3, "to_charge": -2, "G₀W₀'s_level_with_the_atoms_held_eV": 1.35, "r²SCAN+rVV10's_relaxation_energy_eV": 0.01, "change_in_a_larger_supercell_eV": 0.05}]}}}}, "HSE06": {"method": {"name": "HSE06 supercell at one k-point, with the atoms relaxed from where r²SCAN+rVV10 left them after a search in PBEsol, and corrected for its size, with r²SCAN+rVV10's changes of energy in a larger supercell of 114 atoms at four k-points, with the 4f electrons of Er held in the core, as many as Er³⁺ has", "program": "Our DFT code, after the semilocal runs in VASP 6.6.1, with our own scripts for the search, the relaxations and the size correction", "known_error": "As it's run here, 22 levels of single acceptors were 0.12 eV from measured ones on average, or 29% of their mean depth. It gave no value for 2 more, which may be the harder ones. The tests of the method as it's run here weren't blind: the calculation, and our rules for which values count, were refined after results on those cases had been seen, though nothing was fitted to them. Any level at which the 4f shell of Er gains or loses an electron is missing, and so is any charge that needs one."}, "values": {"host_band_gap_eV": 1.59, "stable_charges": [0, -1, -2, -3], "transition_levels": [{"charges": "0/-1", "rests_on": "a hydrogen-like model with r²SCAN's band mass", "above_valence_band_eV": 0.09, "below_conduction_band_eV": 1.5, "kind": "shallow acceptor"}, {"charges": "-1/-2", "above_valence_band_eV": 0.69, "below_conduction_band_eV": 0.9}, {"charges": "-2/-3", "above_valence_band_eV": 1.19, "below_conduction_band_eV": 0.4}]}}, "DD-RSH-CAM": {"method": {"name": "DD-RSH-CAM supercell at one k-point, with the atoms relaxed from where r²SCAN+rVV10 left them after a search in PBEsol, and corrected for its size, with r²SCAN+rVV10's changes of energy in a larger supercell of 114 atoms at four k-points, with the 4f electrons of Er held in the core, as many as Er³⁺ has", "program": "Our DFT code, after the semilocal runs in VASP 6.6.1, with our own scripts for the search, the relaxations and the size correction", "known_error": "As it's run here, 20 levels of single acceptors were 0.53 eV from measured ones on average, or 122% of their mean depth, and mostly too deep. We count that as a miss. It gave no value for 4 more, which may be the harder ones. The tests of the method as it's run here weren't blind: the calculation, and our rules for which values count, were refined after results on those cases had been seen, though nothing was fitted to them. Any level at which the 4f shell of Er gains or loses an electron is missing, and so is any charge that needs one."}, "values": {"host_band_gap_eV": 1.62, "stable_charges": [0, -1, -2, -3], "transition_levels": [{"charges": "0/-1", "rests_on": "a hydrogen-like model with r²SCAN's band mass", "above_valence_band_eV": 0.09, "below_conduction_band_eV": 1.52, "kind": "shallow acceptor"}, {"charges": "-1/-2", "above_valence_band_eV": 0.75, "below_conduction_band_eV": 0.87}, {"charges": "-2/-3", "above_valence_band_eV": 1.24, "below_conduction_band_eV": 0.38}]}}}, "agreement": "The functionals r²SCAN+rVV10, HSE06 and DD-RSH-CAM agree that this defect can turn negative (an acceptor level), and that it is stable at a charge of 0, −1, −2 and −3. A level counts here however deep it is, and needn't dope the crystal. Of the levels that can be compared, (−1/−2) differs most: r²SCAN+rVV10, HSE06 and DD-RSH-CAM put it 53%, 43% and 46% of the way up their gaps, and differ by 10% of the gap. These results aren't independent: the hybrids start from r²SCAN+rVV10's structures and spins, or from each other's, and try no other charge, and r²SCAN+rVV10 takes HSE06's band edges.", "formation_energy_from_the_elements_in_mid_gap": {"about": "The guest comes from its element at 0 K, and any atom that it replaces returns to its own, so no compound limits their chemical potentials. The Fermi level is in the middle of HSE06's gap, and each method has its own lowest charge there. The elements have r²SCAN's structures and magnetic orders in each method, but for weak moments and moves worth under 0.05 eV, and any change that r²SCAN found in a larger supercell is added in each. Unless it's noted otherwise, the r²SCAN and rev-vdW-DF2 values are VASP's, shifted by our DFT code's difference from it on single points in r²SCAN. The HSE06 value comes from the same code and supercells as its levels, with no dispersion forces. The rev-vdW-DF2 value comes from single points in VASP on r²SCAN's structures and spins, at each charge within 0.5 eV of the lowest in r²SCAN. HSE06's and rev-vdW-DF2's formation energies haven't been checked against measurements. The charge in mid-gap is −1 in r²SCAN+rVV10, −2 in HSE06, −1 in rev-vdW-DF2. HSE06's value rests on elemental W, and a hybrid is poorly suited to a metal with partly filled d bands. The 4f electrons of Er are held in the core, in the metal too, which may move all these values alike by some tenths of an eV.", "r²SCAN+rVV10": {"program": "VASP, shifted towards our DFT code", "charge": -1, "energy_eV": -0.2}, "HSE06": {"program": "our DFT code", "charge": -2, "energy_eV": 0.01, "by_charge_with_fermi_level_at_valence_band_top_eV": {"−1": 0.91, "−2": 1.6, "−3": 2.79}}, "rev-vdW-DF2": {"program": "VASP, shifted towards our DFT code", "charge": -1, "energy_eV": -0.01}, "agreement": {"on_the_sign": "too near zero to tell", "spread_eV": 0.21}}, "explaining_quantities": {"about": "These are for the first supercell, and the charges that came out stable, except those whose energy is only an estimate. Each functional relaxes from the last one's structure, and stops once it's predicted to gain under 8 meV more (16 in r²SCAN, after its first step), so distances may be a few hundredths of an Å off its own minimum, or still the last one's. One k-point can split bonds that should be equal, by as much as 6% for a soft centre in a narrow gap, and so a splitting of that size doesn't show a real distortion. A guest's move off its site may be false too. Orbitals are Kohn–Sham ones at the supercell's one k-point, which misses the band edges, and count from that functional's own valence-band top with no correction for the cell's charge, so they aren't transition levels. The nearest atoms needn't all be bonded.", "host_band_edges_on_r²SCAN+rVV10's_structure_with_the_mean_potentials_aligned": {"r²SCAN+rVV10": {"valence_band_top_eV": 0.0, "conduction_band_bottom_eV": 1.15}, "HSE06": {"valence_band_top_eV": -0.25, "conduction_band_bottom_eV": 1.33}}, "host_static_permittivity_in_r²SCAN_principal_values": [5.4, 13.3, 13.3], "r²SCAN+rVV10": {"moments_and_shares": "within VASP's atomic spheres", "nearest_atoms_of_the_replaced_atom_Å": {"S": [2.4, 2.4, 2.41, 2.41, 2.41, 2.41]}, "by_charge": {"-1": {"is_settled": false, "no_atom_moved_in_this_functional": true, "nearest_atoms_Å": {"S": [2.55, 2.55, 2.56, 2.56, 2.57, 2.57]}, "guest_off_its_site_Å": 0.02, "largest_move_of_a_host_atom_Å": 0.18, "the_cell's_moment_μB": 0, "highest_filled_orbital": {"eV": -0.05, "percent_on_the_guest": 8}, "lowest_empty_orbital": {"eV": 0.36, "percent_on_the_guest": 11}}, "-2": {"no_atom_moved_in_this_functional": true, "nearest_atoms_Å": {"S": [2.55, 2.55, 2.56, 2.56, 2.57, 2.57]}, "guest_off_its_site_Å": 0.01, "largest_move_of_a_host_atom_Å": 0.17, "the_cell's_moment_μB": 1, "moment_on_the_guest_μB": 0.09, "highest_filled_orbital": {"eV": 0.54, "percent_on_the_guest": 10}, "lowest_empty_orbital": {"eV": 0.75, "percent_on_the_guest": 11}}, "-3": {"no_atom_moved_in_this_functional": true, "nearest_atoms_Å": {"S": [2.55, 2.55, 2.56, 2.56, 2.57, 2.57]}, "guest_off_its_site_Å": 0.01, "largest_move_of_a_host_atom_Å": 0.16, "the_cell's_moment_μB": 0, "highest_filled_orbital": {"eV": 0.9, "percent_on_the_guest": 11}, "lowest_empty_orbital": {"eV": 1.4, "percent_on_the_guest": 0}}}}, "HSE06": {"moments_and_shares": "Hirshfeld's and Voronoi's, in our DFT code", "nearest_atoms_of_the_replaced_atom_Å": {"S": [2.39, 2.39, 2.4, 2.4, 2.4, 2.4]}, "by_charge": {"-1": {"nearest_atoms_Å": {"S": [2.55, 2.55, 2.56, 2.56, 2.57, 2.57]}, "guest_off_its_site_Å": 0.01, "largest_move_of_a_host_atom_Å": 0.19, "the_cell's_moment_μB": 0, "highest_filled_orbital": {"eV": -0.13, "percent_on_the_guest": 6}, "lowest_empty_orbital": {"eV": 0.68, "percent_on_the_guest": 8}}, "-2": {"nearest_atoms_Å": {"S": [2.55, 2.55, 2.56, 2.56, 2.57, 2.57]}, "guest_off_its_site_Å": 0.01, "largest_move_of_a_host_atom_Å": 0.18, "the_cell's_moment_μB": 1, "moment_on_the_guest_μB": 0.09, "highest_filled_orbital": {"eV": 0.54, "percent_on_the_guest": 7}, "lowest_empty_orbital": {"eV": 1.13, "percent_on_the_guest": 8}}, "-3": {"nearest_atoms_Å": {"S": [2.55, 2.55, 2.56, 2.57, 2.57, 2.57]}, "guest_off_its_site_Å": 0.01, "largest_move_of_a_host_atom_Å": 0.17, "the_cell's_moment_μB": 0, "highest_filled_orbital": {"eV": 0.96, "percent_on_the_guest": 8}, "lowest_empty_orbital": {"eV": 1.76, "percent_on_the_guest": 0}}}}, "DD-RSH-CAM": {"moments_and_shares": "Hirshfeld's and Voronoi's, in our DFT code", "nearest_atoms_of_the_replaced_atom_Å": {"S": [2.39, 2.39, 2.4, 2.4, 2.4, 2.4]}, "by_charge": {"-1": {"nearest_atoms_Å": {"S": [2.56, 2.56, 2.57, 2.57, 2.58, 2.57]}, "guest_off_its_site_Å": 0.02, "largest_move_of_a_host_atom_Å": 0.19, "the_cell's_moment_μB": 0, "highest_filled_orbital": {"eV": -0.09, "percent_on_the_guest": 6}, "lowest_empty_orbital": {"eV": 0.75, "percent_on_the_guest": 8}}, "-2": {"nearest_atoms_Å": {"S": [2.56, 2.56, 2.57, 2.57, 2.57, 2.58]}, "guest_off_its_site_Å": 0.01, "largest_move_of_a_host_atom_Å": 0.19, "the_cell's_moment_μB": 1, "moment_on_the_guest_μB": 0.09, "highest_filled_orbital": {"eV": 0.54, "percent_on_the_guest": 8}, "lowest_empty_orbital": {"eV": 1.18, "percent_on_the_guest": 8}}, "-3": {"nearest_atoms_Å": {"S": [2.56, 2.56, 2.57, 2.57, 2.57, 2.58]}, "guest_off_its_site_Å": 0.01, "largest_move_of_a_host_atom_Å": 0.18, "the_cell's_moment_μB": 0, "highest_filled_orbital": {"eV": 0.94, "percent_on_the_guest": 8}, "lowest_empty_orbital": {"eV": 1.84, "percent_on_the_guest": 0}}}}}, "structure": {"host": {"relaxed_in": "r²SCAN+rVV10", "relaxed_by": "our DFT code", "cell": {"a": 3.17, "c": 12.494}, "sites": [["W", "2c", "1/3", "2/3", 0.25], ["S", "4f", "1/3", "2/3", 0.6249]], "starting_structure": "a measured one from the Crystallography Open Database"}, "defect_in_r²SCAN+rVV10": {"supercell_vectors_Å": [[9.511, 0.0, 0.0], [4.756, 8.237, 0.0], [0.0, 0.0, 12.494]], "the_16_nearest_atoms_from_the_guest_by_charge_Å": {"-1, not settled": [["S", -1.71, -0.99, 1.61], ["S", -1.72, -0.98, -1.6], ["S", 1.75, -0.98, -1.59], ["S", 1.74, -0.98, 1.6], ["S", 0.02, 2.01, -1.59], ["S", 0.02, 2.01, 1.6], ["W", -3.21, -0.01, 0.0], ["W", -1.62, -2.77, 0.0], ["W", 3.22, -0.01, 0.0], ["W", 1.6, 2.8, 0.0], ["W", 1.66, -2.76, 0.0], ["W", -1.57, 2.82, 0.0], ["S", 0.02, -3.63, -1.54], ["S", 0.02, -3.63, 1.54], ["S", -3.14, 1.85, -1.54], ["S", -3.14, 1.85, 1.55]], "-2": [["S", -1.71, -0.98, 1.62], ["S", -1.71, -0.98, -1.62], ["S", 1.74, -0.98, 1.61], ["S", 1.74, -0.98, -1.61], ["S", 0.02, 2.0, 1.61], ["S", 0.02, 2.0, -1.61], ["W", -1.62, -2.77, 0.0], ["W", -3.21, -0.01, 0.0], ["W", 1.65, -2.76, 0.0], ["W", -1.57, 2.81, 0.0], ["W", 3.22, -0.01, 0.0], ["W", 1.59, 2.8, 0.0], ["S", 0.02, -3.64, -1.54], ["S", 0.02, -3.64, 1.54], ["S", -3.15, 1.85, 1.54], ["S", -3.15, 1.85, -1.54]], "-3": [["S", -1.7, -0.98, 1.63], ["S", -1.7, -0.97, -1.63], ["S", 1.73, -0.97, -1.62], ["S", 1.73, -0.97, 1.63], ["S", 0.02, 1.99, 1.62], ["S", 0.02, 1.99, -1.62], ["W", 1.63, -2.76, 0.0], ["W", -1.62, -2.77, 0.0], ["W", -1.57, 2.8, 0.0], ["W", -3.21, -0.01, 0.0], ["W", 1.59, 2.81, 0.0], ["W", 3.23, -0.02, 0.0], ["S", 0.02, -3.64, -1.54], ["S", 0.02, -3.64, 1.55], ["S", -3.15, 1.84, 1.54], ["S", -3.15, 1.84, -1.54]]}}}, "notes": {"on all the methods": ["Charges from +1 to −3 were calculated, in a supercell of 54 atoms whose images lie 9.5 Å apart. There, at one mean-value k-point, away from Γ, VASP relaxed 42 defect structures with PBEsol, and then, with r²SCAN+rVV10, the best at each charge that the defect held. A relaxation stops, often at its first step in the second functional, once it is predicted to gain under 4 meV more in the first or 8 meV in the second (16 after its first step), and that gain is counted. One that runs out of steps may have up to 50 meV left. The size correction (after Kumagai and Oba) uses a static permittivity of 5.4 to 13.3 by axis. That correction takes the crystal as uniform, and served for the search's comparisons of sites, structures and spins in PBEsol and r²SCAN+rVV10, and for relaxation energies. For the formation energies and levels it was then replaced, in each functional and supercell, by a like correction for a Gaussian charge in a stack of dielectric slabs, one for each layer, with 0.8 Å of vacuum between them and the same overall permittivities. That includes a dipole across the nearest gap between layers, whose size was matched to the far atoms' potentials. None of the tests against measurements used the slabs. Of the structures in PBEsol, 20 began from random distortions, at charges of +1, 0, −1, −2 and −3. Where PBEsol left other forms near the best there, the lowest few were relaxed in r²SCAN+rVV10 too. That stage found no clearly lower state that is counted.", "This Er has its usual valence at a charge of −1, so at −3 the last electrons may be trapped on the host's atoms beside it.", "Only the nearest neighbours are listed, so longer bonds may be left out.", "Every value leaves out spin–orbit coupling, which in r²SCAN+rVV10 narrows the host's gap by 0.05 eV (4%).", "The host was relaxed with its symmetry kept. On a coarser k-mesh that both codes took, VASP's gap with the supercell's PAW files differs from our DFT code's in HSE06 by +0.033 eV (+2.1%), and in DD-RSH-CAM by +0.042 eV (+2.6%). The conduction-band bottom is set by our DFT code's gap, so depths below it from VASP's cells would change by as much against VASP's own.", "DD-RSH-CAM's share of exact exchange comes from the electronic permittivity in r²SCAN, and wasn't made self-consistent. Fitted to the screening in the random-phase approximation on r²SCAN's bands, its inverse range is 1.40 Å⁻¹.", "The search can still miss a lower structure. In 91 settled defects of a random sample, twelve further random starting structures at each charge that they held lowered the least energy at some Fermi level by over 0.1 eV in 11, in r²SCAN's first supercell. The median of those falls was 0.4 eV (17% of the gap), and the largest 1.9 eV. Counting unstable charges too, 27 of 424 states fell by over 0.1 eV. This record's values include no such further random structures.", "To scale any error here, 0.1 eV is 6.3% of this crystal's gap in HSE06. The tests and other runs of ours that the methods' notes cite mostly used earlier builds of the programs."], "on r²SCAN+rVV10": ["Aligned by the mean electrostatic potential, HSE06's valence-band top lies 0.25 eV below r²SCAN+rVV10's, and its conduction-band bottom 0.19 eV above r²SCAN+rVV10's, whose gap is 1.15 eV with the supercell's settings. Unless it is said below, a deep level stays put while those edges move, so its depth changes by that edge's shift.", "With r²SCAN+rVV10, VASP also relaxed the states that are stable or nearly so in a larger supercell, of 114 atoms whose images lie 13.8 Å apart, and corrected them likewise. That changed their energies by −0.30 eV at 0, −0.33 eV at −1, −0.25 eV at −2 and −0.20 eV at −3. In that cell they and the perfect crystal were last relaxed with four k-points in place of one, which by itself changed their energies by up to 0.02 eV. But at 0 the run with four can't be used, as it didn't finish, moved the far atoms too or brought one of the defect's levels into a band. So the energy there is less sure, and takes that change from the nearest charge that has its own. The results include those changes, while the structures are the first cell's. Any other charge takes the change of the nearest one that was repeated. Counting from the valence-band top, the first cell alone gave (0/−1) at 0.11 eV; (−1/−2) at 0.75 eV; (−2/−3) at 1.27 eV. A still larger cell might move the formation energy by up to as much again, either way.", "The level (0/−1) is shallow: no deeper state of its hole was found by a search that began in PBEsol, and a hydrogen-like model with a calculated band mass of 0.67 free-electron masses binds it by roughly 0.094 eV.", "At a charge of −1, it has 6 S at 2.56 Å, where W had 6 S at 2.41 Å. At a charge of −2, with one unpaired electron and 79% of the atoms' spin on six W and one Er, it has 6 S at 2.56 Å, where W had 6 S at 2.41 Å. At a charge of −3, it has 6 S at 2.56 Å, where W had 6 S at 2.41 Å.", "Each layer's mean position in its plane was held, since in a supercell one defect can make whole layers slide, as it couldn't in a large crystal. The spin isn't settled, since in the first supercell, with two unpaired electrons the charge of −1 lies only about 0.13 eV higher than with none. The 4f electrons of Er are held in the core, so any band edge, level or trapping that they would bring is left out. That near the conduction-band bottom, and at so high a charge, (−2/−3) may not lie in the gap at all, given the error of the correction for the cell's size.", "With the Fermi level at the valence-band top, the formation energy is 4.20 eV at a charge of +1. By these runs that charge is never stable, and in a larger cell the defect may not keep it.", "The chemical potentials rest on energies at 0 K in r²SCAN+rVV10, by our DFT code, of the elements, the host and any competing phases, each relaxed within its symmetry and searched for lower magnetic states in small cells. Those phases were picked from lists of known and predicted crystals by earlier calculations and learned potentials' estimates, so one may have been missed. Unmeasured cells that seem to be only the host with a little of the guest weren't counted.", "The formation energy depends only on the difference between the two chemical potentials, and other pairs may give the same.", "In our DFT code's runs too the 4f electrons of Er were held in the core, which can put a potential that is counted from the metal some tenths of an eV off."], "on HSE06": ["Our DFT code then relaxed the perfect cell and seven of the defect's structures in HSE06, on the same lattice but without dispersion forces. The perfect cell's atoms moved by up to 0.01 Å, which gained 0.04 eV, and the defect's structures were given the same moves beforehand. The valence-band top and the gap of 1.59 eV are HSE06's by our DFT code for the crystal's own cell, whose atoms were relaxed likewise, but on a k-mesh and with its symmetry kept. That widened the gap by 0.01 eV.", "At each structure's end our DFT code searched for a lower electronic state, with the net spin free. The atoms were held in that search, so it can miss a state that is lower only once they have moved. For the states that count it found none more than 0.03 eV lower.", "With r²SCAN+rVV10, VASP also relaxed the states that are stable or nearly so in a larger supercell, of 114 atoms whose images lie 13.8 Å apart, and corrected them likewise. That changed their energies by −0.30 eV at 0, −0.33 eV at −1, −0.25 eV at −2 and −0.20 eV at −3. In that cell they and the perfect crystal were last relaxed with four k-points in place of one, which by itself changed their energies by up to 0.02 eV. But at 0 the run with four can't be used, as it didn't finish, moved the far atoms too or brought one of the defect's levels into a band. So the energy there is less sure, and takes that change from the nearest charge that has its own. HSE06 wasn't run in that cell, and its energies at those charges are given the same changes. Any other charge takes the change of the nearest one that was repeated.", "As the Fermi level rises through the gap, the defect's charge goes from 0 to −1, then −2, then −3. (0/−1) is shallow: no deeper state of its hole was found, and a hydrogen-like model with a calculated band mass of 0.67 free-electron masses binds it by roughly 0.094 eV. (−1/−2) lies 0.69 eV above the valence-band top and 0.90 eV below the conduction-band bottom. (−2/−3) lies 1.19 eV above the valence-band top and 0.40 eV below the conduction-band bottom. No positive state was found to be stable in the gap (though the crossing (+1/−1) lies only 0.25 eV inside the valence band).", "Counting from the valence-band top, the study from r²SCAN+rVV10's energies, in HSE06's gap of 1.58 eV on r²SCAN's structure, has (0/−1) shallow, about 0.094 eV from the valence-band top by a hydrogen-like model; (−1/−2) at 0.83 eV; (−2/−3) at 1.31 eV.", "At a charge of −1, it has 6 S at 2.56 Å, where W had 6 S at 2.40 Å. At a charge of −2, with one unpaired electron and 65% of the atoms' spin on six W and one Er, it has 6 S at 2.56 Å, where W had 6 S at 2.40 Å. At a charge of −3, it has 6 S at 2.56 Å, where W had 6 S at 2.40 Å.", "The defect's own relaxation in HSE06 gained 0.01 eV at +1, 0.02 eV at 0, 0.01 eV at −1, 0.01 eV at −2 and 0.01 eV at −3.", "Each layer's mean position in its plane was held, since in a supercell one defect can make whole layers slide, as it couldn't in a large crystal. The 4f electrons of Er are held in the core, so any band edge, level or trapping that they would bring is left out.", "A shallow level's depth isn't the hybrid's own, since the model takes the mass and permittivity that the study in r²SCAN used."], "on DD-RSH-CAM": ["Our DFT code then relaxed the perfect cell and seven of the defect's structures in DD-RSH-CAM, on the same lattice but without dispersion forces. The perfect cell's atoms moved by up to 0.01 Å, which gained 0.03 eV, and the defect's structures were given the same moves beforehand. The valence-band top and the gap of 1.62 eV are DD-RSH-CAM's by our DFT code for the crystal's own cell, whose atoms were relaxed likewise, but on a k-mesh and with its symmetry kept. That widened the gap by 0.01 eV. DD-RSH-CAM's share of exact exchange falls from 100% at short range to 9% at long range, which is the inverse of the crystal's electronic permittivity, and is half way between at 0.3 Å. Where a band edge is made of d levels whose shell isn't full, DD-RSH-CAM's gap can be far too wide: by 1 to 3 eV in the monoxides from MnO to NiO (Liu et al., 2020, J. Phys.: Condens. Matter 32, 015502). In our tests it is 0.7 eV too wide in TiO₂, whose shell is empty, and in LiCoO₂, whose cobalt has no moment, it is 6.5 eV where HSE06 gives 4.2.", "At each structure's end our DFT code searched for a lower electronic state, with the net spin free. The atoms were held in that search, so it can miss a state that is lower only once they have moved. For the states that count it found none more than 0.03 eV lower.", "With r²SCAN+rVV10, VASP also relaxed the states that are stable or nearly so in a larger supercell, of 114 atoms whose images lie 13.8 Å apart, and corrected them likewise. That changed their energies by −0.30 eV at 0, −0.33 eV at −1, −0.25 eV at −2 and −0.20 eV at −3. In that cell they and the perfect crystal were last relaxed with four k-points in place of one, which by itself changed their energies by up to 0.02 eV. But at 0 the run with four can't be used, as it didn't finish, moved the far atoms too or brought one of the defect's levels into a band. So the energy there is less sure, and takes that change from the nearest charge that has its own. DD-RSH-CAM wasn't run in that cell, and its energies at those charges are given the same changes. Any other charge takes the change of the nearest one that was repeated.", "As the Fermi level rises through the gap, the defect's charge goes from 0 to −1, then −2, then −3. (0/−1) is shallow: no deeper state of its hole was found, and a hydrogen-like model with a calculated band mass of 0.67 free-electron masses binds it by roughly 0.094 eV. (−1/−2) lies 0.75 eV above the valence-band top and 0.87 eV below the conduction-band bottom. (−2/−3) lies 1.24 eV above the valence-band top and 0.38 eV below the conduction-band bottom. No positive state was found to be stable in the gap (though the crossing (+1/−1) lies only 0.18 eV inside the valence band).", "Counting from the valence-band top, the study from r²SCAN+rVV10's energies, in HSE06's gap of 1.6 eV, has (0/−1) shallow, about 0.094 eV from the valence-band top by a hydrogen-like model; (−1/−2) at 0.83 eV; (−2/−3) at 1.31 eV. That puts (−1/−2) 0.75 eV and (−2/−3) 0.27 eV below HSE06's conduction-band bottom.", "At a charge of −1, it has 6 S at 2.57 Å, where W had 6 S at 2.40 Å. At a charge of −2, with one unpaired electron and 66% of the atoms' spin on six W and one Er, it has 6 S at 2.57 Å, where W had 6 S at 2.40 Å. At a charge of −3, it has 6 S at 2.57 Å, where W had 6 S at 2.40 Å.", "The defect's own relaxation in DD-RSH-CAM gained 0.02 eV at +1, 0.03 eV at 0, 0.02 eV at −1, 0.01 eV at −2 and 0.01 eV at −3.", "Each layer's mean position in its plane was held, since in a supercell one defect can make whole layers slide, as it couldn't in a large crystal. The 4f electrons of Er are held in the core, so any band edge, level or trapping that they would bring is left out.", "A shallow level's depth isn't the hybrid's own, since the model takes the mass and permittivity that the study in r²SCAN used."]}, "run_times": ["HSE06 single point, with a search for lower states, in our DFT code (54 atoms): 16 s on one H200.", "HSE06 relaxation, with a search for lower states, in our DFT code, 8 runs (54 atoms): 15 to 45 s each on one H200.", "HSE06 band edges of the host in our DFT code, 2 runs (6 atoms): 17 to 28 s each on 16 vCPUs (AMD EPYC, Intel Xeon).", "HSE06 relaxation of the host's own cell in our DFT code (6 atoms): 15 s on 8 vCPUs (AMD EPYC).", "DD-RSH-CAM single point, with a search for lower states, in our DFT code (54 atoms): 28 s on one H200.", "DD-RSH-CAM relaxation, with a search for lower states, in our DFT code, 8 runs (54 atoms): 15 to 54 s each on one H200.", "DD-RSH-CAM band edges of the host in our DFT code, 2 runs (6 atoms): 13 to 14 s each on 16 vCPUs (AMD EPYC, Intel Xeon).", "DD-RSH-CAM relaxation of the host's own cell in our DFT code (6 atoms): 13 s on 8 vCPUs (AMD EPYC).", "HSE06 single point of a reference in our DFT code, 2 runs (1 to 2 atoms): 21 to 47 s each on 8 vCPUs (AMD EPYC, Intel Xeon).", "r²SCAN+rVV10 single point, with a search for lower states, in our DFT code, 4 runs (54 atoms): 60 to 244 s each on 8 vCPUs (Intel Xeon).", "r²SCAN+rVV10 single point of a reference in our DFT code, 2 runs (1 to 2 atoms): 5 to 12 s each on 8 vCPUs (AMD EPYC, Intel Xeon).", "G₀W₀ of the host in our DFT code (6 atoms): 14 s on 16 vCPUs (Intel Xeon).", "G₀W₀ of a doped supercell in our DFT code, 2 runs (54 atoms): 199 to 465 s each on 16 vCPUs (Intel Xeon)."]}